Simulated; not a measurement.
{"formula": "Ba2RhAu3In4", "space_group": "P-4m2", "property": "Mössbauer parameters", "of": {"nucleus": "197Au"}, "method": {"name": "r²SCAN", "program": "dft", "known_error": "Those of linear gold(I) were 11 to 38% too small, and those of square-planar gold(III) up to 1.9 mm/s off, most of all where the measured one is near zero."}, "notes": ["Spin–orbit coupling is left out, which can move the gradients at and beside Au and In. In our tests it moved some heavy elements' by next to nothing, and Bi's in Bi₂Se₃ by over half.", "The line was fitted to shifts from −1.47 to +2.45 mm/s, so one outside that range may be further off."], "values": {"sites": {"Au1": {"isomer_shift_mm_per_s": null, "quadrupole_splitting_mm_per_s": 1.8, "Vzz_1e21_V_per_m2": 17.0, "asymmetry": 0, "Vzz_axis": "along c"}, "Au2": {"isomer_shift_mm_per_s": null, "quadrupole_splitting_mm_per_s": -0.43, "Vzz_1e21_V_per_m2": -4.06, "asymmetry": 0.11, "Vzz_axis": "along c (towards a neighbouring In)"}}}, "structure": {"cell": {"a": 4.77, "c": 11.274}, "sites": [["Ba", "2g", 0, 0.5, 0.2389], ["Rh", "1a", 0, 0, 0], ["Au", "1b", 0.5, 0.5, 0], ["Au", "2g", 0, 0.5, 0.6363], ["In", "1c", 0.5, 0.5, 0.5], ["In", "1d", 0, 0, 0.5], ["In", "2g", 0, 0.5, 0.8847]], "relaxed_in": "r²SCAN", "starting_structure": "a calculated one from the Alexandria database"}, "ground_state": {"method": "r²SCAN", "program": "dft", "energy_above_hull_meV_per_atom": 62, "magnetic_order": "none"}, "notes_on_the_results": {"notes": ["The parameters are for atoms at rest. Velocities are for the γ ray of 77.3 keV. The splitting has the sign of eQVzz, for the ground level's tabulated quadrupole moment Q of +547 mb (Stone, IAEA, INDC(NDS)-0833, 2021). A site's number counts its element's sites in the structure's order.", "At Au1 the isomer shift comes out as +3.79 mm/s.", "At Au2 the isomer shift comes out as +4.25 mm/s.", "By Löwdin's projections in the DFT code, Au1's d orbitals hold 9.64 electrons, and dxy + dx²−y² − (dxz + dyz)/2 − dz² is −0.02, with z along the axis of Vzz; Au2's d orbitals hold 9.64 electrons, and dxy + dx²−y² − (dxz + dyz)/2 − dz² is −0.01, with z along the axis of Vzz. These counts move charge from anions to cations, so they compare only between sites with like neighbours, and to about 0.03 electron. A positive imbalance makes Vzz more positive, but uneven p orbitals, which aren't counted, often outweigh it.", "The isomer shift is against a source in Pt, from the density at the nucleus by a straight line that is fitted to the measured shifts of 12 sites. It misses those by nearly a fifth of their range, so the shift isn't given as a value."]}, "run_times": {"this_property": ["r²SCAN single point with electric field gradients (10 atoms, 1,440 k-points): 66 s on 4 vCPUs (Intel Xeon).", "r²SCAN single point with electric field gradients on a coarser k-mesh as a check (10 atoms, 726 k-points): 1.9 min on 4 vCPUs (Intel Xeon).", "r²SCAN single point (10 atoms, 384 k-points): 50 s on 4 vCPUs (AMD EPYC).", "Together these used 16 vCPU-minutes."]}}